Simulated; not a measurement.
{"formula": "C11H16BrClNOPt", "space_group": "P-1", "property": "Bader charges", "method": {"name": "r²SCAN+rVV10, with Bader's analysis of the density", "program": "our DFT code", "known_error": "In our tests on over 100 crystals, our DFT code's and VASP's mean charges of an element differed by 0.01 e in the median, and by about 0.3 e at most, in perchlorates, where our DFT code's match a calculation with all the electrons."}, "notes": ["Sites are numbered by element in the order of the structure's list, and are given only where an element's atoms differ by 0.05 e or more.", "A Bader charge is not an oxidation state: in a salt it's usually smaller, and in an alloy it also counts how the atoms share the space.", "Our own script averages the atoms' charges, and gives any maximum of the density on a bond between two like atoms of a non-metal or metalloid to those atoms.", "The values leave out spin–orbit coupling.", "The remaining notes are on the crystal's structure and ground state.", "In a crystal of molecules, the gap in r²SCAN+rVV10 was typically 35 to 45% narrower than by G₀W₀ in our tests.", "With spin–orbit coupling a gap in r²SCAN+rVV10 is usually too narrow, so it needn't be nearer the real one than the gap without."], "values": {"mean_charges_e": {"N": -1.27, "H": 0.04, "Pt": 0.46, "C": 0.18, "O": -1.13, "Br": -0.04, "Cl": -0.58}, "charges_of_unlike_sites_e": {"H1": 0.12, "H2": 0.1, "H3": 0.1, "H4": 0.1, "H5": 0.02, "H6": -0.01, "H7": 0.01, "H8": 0.04, "H9": 0.03, "H10": 0.02, "H11": 0.02, "H12": -0.01, "H13": -0.02, "H14": 0.05, "H15": 0.0, "H16": 0.04, "C1": -0.01, "C2": 0.0, "C3": 0.03, "C4": 0.5, "C5": 0.51, "C6": -0.02, "C7": 0.03, "C8": -0.02, "C9": 0.03, "C10": 0.44, "C11": 0.45}, "mean_basin_volumes_Å3": {"N": 11.5, "H": 6.5, "Pt": 19.9, "C": 9.4, "O": 13.7, "Br": 36.6, "Cl": 30.5}}, "structure": {"cell": {"a": 8.252, "b": 8.35, "c": 10.678, "alpha": 102.68, "beta": 92.36, "gamma": 114.28}, "sites": [["N", "2i", 0.2192, 0.0844, 0.343], ["H", "2i", 0.0439, 0.7091, 0.5598], ["H", "2i", 0.0679, 0.7101, 0.7966], ["H", "2i", 0.1027, 0.1556, 0.062], ["H", "2i", 0.1437, 0.1599, 0.5204], ["H", "2i", 0.1345, 0.517, 0.9196], ["H", "2i", 0.1524, 0.224, 0.8659], ["H", "2i", 0.1851, 0.4761, 0.0682], ["H", "2i", 0.2342, 0.5739, 0.5288], ["H", "2i", 0.2783, 0.4198, 0.721], ["H", "2i", 0.3068, 0.1225, 0.6783], ["H", "2i", 0.3387, 0.769, 0.6634], ["H", "2i", 0.3563, 0.6295, 1.0038], ["H", "2i", 0.3624, 0.3175, 0.9648], ["H", "2i", 0.4447, 0.623, 0.6119], ["H", "2i", 0.4903, 0.5284, 0.819], ["H", "2i", 0.4752, 0.7581, 0.2293], ["Pt", "2i", 0.3514, 0.9473, 0.4251], ["C", "2i", 0.0117, 0.2318, 0.2428], ["C", "2i", 0.0244, 0.2333, 0.3731], ["C", "2i", 0.1057, 0.1576, 0.1636], ["C", "2i", 0.1293, 0.1598, 0.4192], ["C", "2i", 0.207, 0.086, 0.2184], ["C", "2i", 0.2355, 0.5004, 0.9779], ["C", "2i", 0.2774, 0.3487, 0.9016], ["C", "2i", 0.3624, 0.6848, 0.5795], ["C", "2i", 0.3694, 0.399, 0.7861], ["C", "2i", 0.4224, 0.2563, 0.712], ["C", "2i", 0.4546, 0.7936, 0.4872], ["O", "2i", 0.4959, 0.3155, 0.6015], ["Br", "2i", 0.3343, 0.9844, 0.1095], ["Cl", "2i", 0.0947, 0.6796, 0.3138]], "relaxed_in": "r²SCAN+rVV10", "starting_structure": "a measured one from the Crystallography Open Database"}, "ground_state": {"method": "r²SCAN+rVV10", "program": "our DFT code", "energy_above_hull_meV_per_atom": 197, "magnetic_order": "none"}, "run_times": {"this_property": ["Our DFT code, r²SCAN+rVV10 single point with Bader charges (64 atoms, 60 k-points): 61 s on 16 vCPUs (Intel Xeon)."]}}